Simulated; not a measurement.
{"formula": "Rh3Se2", "space_group": "C2/c", "property": "plasma frequency and Fermi velocity", "method": {"name": "r²SCAN", "program": "The DFT code and BoltzTraP2 26.3.1", "known_error": "In our tests on 28 metals, its plasma frequencies missed the measured ones by 13% in the median and were mostly too high, most of all in the magnets Fe and FeSn, at 1.7 and 2.6 times the measured."}, "notes": ["BoltzTraP2 interpolated the bands from 1029 irreducible k-points. The sums over the Fermi surface are at 300 K, without spin–orbit coupling. The plasma frequency is Drude's, unscreened. All electrons are taken to have one mean free path λ, which isn't calculated. Correlations that make electrons heavier are left out."], "structure": {"cell": {"a": 11.575, "b": 5.995, "c": 5.168, "beta": 116.13}, "sites": [["Rh", "4e", 0, 0.0157, 0.25], ["Rh", "8f", 0.1133, 0.3879, 0.0941], ["Se", "8f", 0.1532, 0.2269, 0.6666]], "relaxed_in": "r²SCAN", "starting_structure": "a calculated one from the Alexandria database"}, "values": {"plasma_frequency_eV": 2.45, "rms_fermi_velocity_1e5_m_per_s": 2.36, "resistivity_times_mean_free_path_1e-16_ohm_m2": 21.1, "lowest_plasma_frequency_eV": 2.23, "highest_plasma_frequency_eV": 2.79, "resistivity_times_mean_free_path_along_best_axis_1e-16_ohm_m2": 15.8, "resistivity_times_mean_free_path_along_worst_axis_1e-16_ohm_m2": 25.5}, "ground_state": {"method": "r²SCAN", "program": "dft", "energy_above_hull_meV_per_atom": 110, "magnetic_order": "none"}, "notes_on_the_results": {"notes": ["The plasma frequency is 2.79 eV at 2° from c, 2.28 along b and 2.23 at 2° from the normal to the bc plane, with a root mean square of 2.45. On their own k-mesh, these sums have 0.66 states per eV and atom at the Fermi level.", "The resistivity times λ is 15.8 × 10⁻¹⁶ Ω m² along c, 25.2 along b and 25.5 normal to the bc plane, with a harmonic mean of 21.1."]}, "run_times": {"this_property": ["r²SCAN single point with band energies, 5 runs (10 atoms, 300 k-points): from 12 s (bands at 376 k-points) to 43 s (bands at 1,029 k-points) on 16 vCPUs, summing to 99 s.", "BoltzTraP2, band interpolation and Boltzmann transport, 3 runs (10 atoms, 5 bands): from 4 s (376 irreducible k-points) to 6 s (1,029 irreducible k-points) on 4 vCPUs (Intel Xeon), summing to 15 s.", "Together these used 27 vCPU-minutes."]}}